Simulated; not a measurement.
{"formula": "Y2Ni3ZnGa4", "space_group": "P-4m2", "property": "plasma frequency and Fermi velocity", "method": {"name": "r²SCAN", "program": "The DFT code and BoltzTraP2 26.3.1", "known_error": "In our tests on 28 metals, its plasma frequencies missed the measured ones by 13% in the median and were mostly too high, most of all in the magnets Fe and FeSn, at 1.7 and 2.6 times the measured."}, "notes": ["BoltzTraP2 interpolated the bands from 765 irreducible k-points. The sums over the Fermi surface are at 300 K, without spin–orbit coupling. The plasma frequency is Drude's, unscreened. All electrons are taken to have one mean free path λ, which isn't calculated. Correlations that make electrons heavier are left out."], "structure": {"cell": {"a": 4.038, "c": 10.083}, "sites": [["Y", "2g", 0, 0.5, 0.257], ["Ni", "1a", 0, 0, 0], ["Ni", "2g", 0, 0.5, 0.6281], ["Zn", "1b", 0.5, 0.5, 0], ["Ga", "1c", 0.5, 0.5, 0.5], ["Ga", "1d", 0, 0, 0.5], ["Ga", "2g", 0, 0.5, 0.8595]], "relaxed_in": "r²SCAN", "starting_structure": "a calculated one from the Alexandria database"}, "values": {"plasma_frequency_eV": 4.75, "rms_fermi_velocity_1e5_m_per_s": 5.0, "resistivity_times_mean_free_path_1e-16_ohm_m2": 11.5, "lowest_plasma_frequency_eV": 3.02, "highest_plasma_frequency_eV": 5.41, "resistivity_times_mean_free_path_along_best_axis_1e-16_ohm_m2": 8.88, "resistivity_times_mean_free_path_along_worst_axis_1e-16_ohm_m2": 27.6}, "ground_state": {"method": "r²SCAN", "program": "dft", "energy_above_hull_meV_per_atom": 36, "magnetic_order": "none"}, "notes_on_the_results": {"notes": ["The plasma frequency is 5.41 eV in the ab plane and 3.02 along c, with a root mean square of 4.75. On their own k-mesh, these sums have 0.57 states per eV and atom at the Fermi level.", "The resistivity times λ is 8.88 × 10⁻¹⁶ Ω m² in the ab plane and 27.6 along c, with a harmonic mean of 11.5."]}, "run_times": {"this_property": ["r²SCAN single point with band energies (10 atoms, 256 k-points, bands at 56 k-points): 23 s on 4 vCPUs (AMD EPYC).", "r²SCAN single point with band energies, 6 runs (10 atoms, 256 k-points): from 13 s (bands at 135 k-points) to 31 s (bands at 765 k-points) on 16 vCPUs, summing to 2.3 min.", "BoltzTraP2, band interpolation and Boltzmann transport, 4 runs (10 atoms, 9 bands): from 4 s (56 irreducible k-points) to 7 s (765 irreducible k-points) on 4 vCPUs (AMD EPYC), summing to 20 s.", "Together these used 39 vCPU-minutes."]}}